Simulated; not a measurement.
{"formula": "BaLaMgNbO6", "space_group": "F-43m", "property": "electric field gradients and quadrupole couplings", "method": {"name": "r²SCAN", "program": "dft", "known_error": "In our tests on 74 crystals, 83 quadrupole couplings of various elements lay typically 10% from the measured ones, and within 25% four times in five, though small ones can be far off."}, "notes": ["The gradients are for atoms at rest. Vzz is the tensor's principal value of largest size. A coupling is the size of eQVzz/h, for the isotope's tabulated quadrupole moment Q (Stone, IAEA, INDC(NDS)-0833, 2021).", "The remaining notes are on the crystal's structure and ground state.", "In a wide-gap oxide of Ti, V, Nb, Ta, Mo or W, the gap in r²SCAN is typically 0 to 15% below the measured edge of absorption, by our tests."], "values": {"sites": {"Ba": {"Vzz_1e21_V_per_m2": 0.0}, "La": {"Vzz_1e21_V_per_m2": 0.0}, "Mg": {"Vzz_1e21_V_per_m2": 0.0}, "Nb": {"Vzz_1e21_V_per_m2": 0.0}, "O": {"Vzz_1e21_V_per_m2": 3.27, "asymmetry": 0.02, "Vzz_axis": "along ⟨110⟩", "isotope": "17O", "quadrupole_coupling_size_MHz": 2.02, "highest_NQR_line_MHz": 0.606}}}, "structure": {"cell": {"a": 8.046}, "sites": [["Ba", "4a", 0, 0, 0], ["La", "4b", 0.5, 0.5, 0.5], ["Mg", "4c", 0.25, 0.25, 0.25], ["Nb", "4d", 0.75, 0.75, 0.75], ["O", "24g", 0.5042, 0.25, 0.25]], "relaxed_in": "r²SCAN", "starting_structure": "a calculated one from the Alexandria database"}, "ground_state": {"method": "r²SCAN", "program": "dft", "energy_above_hull_meV_per_atom": 61, "magnetic_order": "none"}, "notes_on_the_results": {"notes": ["Among the atoms of O, Vzz lies along 6 different directions.", "By Löwdin's projections, O's p orbital along the axis of Vzz holds 1.63 electrons, and the two across it 1.70 each on average. These counts move charge from anions to cations, so they compare only between sites with like neighbours, and to about 0.03 electron. In our tests an imbalance of under 0.2 electron followed the gradient poorly."]}, "run_times": {"this_property": ["r²SCAN single point with electric field gradients (10 atoms, 7×7×7 k-mesh): 8 s on 4 vCPUs (AMD EPYC).", "r²SCAN single point (10 atoms, 7×7×7 k-mesh): 9 s on 4 vCPUs (AMD EPYC).", "Together these used 68 vCPU-seconds."]}}